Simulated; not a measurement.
{"step": "HI* + O* → OH* + I*", "face": "γ-TiAl(110)", "about": "Part of a network of reactions for the thermal atomic layer deposition of TiAl on itself. The slab was cut from the crystal at rev-vdW-DF2's lattice (a = 2.808, c = 4.064 Å), and is 8.4 Å thick, with its lowest 57% of atoms held and Al outermost. Its indices are those of the usual four-atom cell, whose a is √2 times that one. In rev-vdW-DF2 it had the lowest surface energy, by only 1 to 3%, of 8 endings of 5 low-index faces that aren't polar, each in its smallest cell, at chemical potentials midway between those of the film's equilibria with its two neighbouring solids. In rev-vdW-DF2's tests of this slab with Cl, CO and an adatom, a finer k-mesh than the energies' moved an energy of adsorption by up to 0.02 eV (1.3%), a wider cell (where the site was the same) by 0.02 eV (1.4%), and more held layers by 0.09 eV (6.0%), where the percentages are of those energies' mean size. The film is taken to be this form of the crystal, though it may grow in another, or be amorphous. The clean slab has no moment in rev-vdW-DF2, but r²SCAN+rVV10 has a magnetic state that is 5 meV an atom lower, which isn't used.", "method": "Plane-wave PAW DFT in our DFT code. rev-vdW-DF2 made the structures and vibrations, from starts that learned potentials proposed, and r²SCAN+rVV10, optB88-vdW and RPBE are single points on those structures. optB88-vdW is close kin to rev-vdW-DF2, so their agreement shows little, and RPBE has no dispersion, so it binds large fragments too weakly. A star marks what is adsorbed. Each fragment is alone in its cell on a clean face, where a film that grows is crowded and rough. Energies are electronic, with no zero-point energy unless they say so. The slab is Al48Ti36, with its lowest 48 atoms held, in a cell of 1.37 nm² by 25 Å, with a dipole correction. Its k-mesh is 2×2 shifted for structures and 3×3 for energies, which are extrapolated from a Gaussian smearing of 0.2 eV. Each energy had a search for lower electronic states. rev-vdW-DF2's also tested for a magnet, and the other methods have spin only where it found one. Wavenumbers are with the slab held still, so by the reduced mass the stretch of a bond to one of its atoms is too low, by up to about half where that atom is much the lighter. Reactants and products are each at their lowest found, and apart, from runs that aren't among those timed here. Atoms count as bonded within 1.22 times the sum of their covalent radii plus 0.1 Å, and hollows of different stacking aren't told apart.", "search": "The learned potential PET-MAD began 36 scans and 80 guesses with the bonds half made, and refined the lowest, which it also tried at 24 other places. Another learned potential climbed from 32 copies of the lowest tops. DFT tried 1 of the lowest paths, and a lower one may exist. Moves between sites and conformers are taken to be faster than the step. One calculator jumped between all these structures, which is the likely cause of any warning on its trajectory's energy.", "known_errors": ["Against 15 barriers of small molecules on Ru, Rh, Ir and NiAl, derived from measurements (three are those of functionals that match molecular beams, one of them RPBE), the mean absolute error was 0.41 eV (46% of the mean size) in rev-vdW-DF2, 0.50 (55%) in r²SCAN+rVV10, 0.35 (39%) in optB88-vdW and 0.16 (18%) in RPBE. On average rev-vdW-DF2 put the 7 from the gas 0.56 eV (77%) too low, the 5 splittings on the surface 0.29 eV (31%) too low and the 3 recombinations 0.28 eV (22%) too high. In rev-vdW-DF2, 29 differences between them of over 0.2 eV (0.87 on average) were 58% off, and 86% had the right sign. So rev-vdW-DF2 missed our pass mark (0.2 eV and 25%, with differences under 50% off and 85% right in sign). RPBE met it. Trends between faces are barely tested. No measured case had a halogen, a precursor or a large ligand, or was on Mo or a silicide.", "A random 162 steps were searched again on PET-MAD alone, about three times as hard and from another seed. In rev-vdW-DF2 its top was over 0.1 eV lower (about 14% of a typical barrier) in 24, and that much higher in 11. Only 10 of the lower ones were converged saddles that lead to the products, and those were at most 0.5 eV lower.", "As a test of the program alone, VASP made r²SCAN+rVV10 single points on the same structures for 1099 steps of smaller fragments without spin. Its barriers differed from our DFT code's by a mean 0.004 eV (0.6% of their mean size), and by at most 0.03."], "outcome": "The top is a saddle that was converged on DFT's forces, with a negative curvature along its mode. DFT relaxations from its two sides gave the structures before and after it. Those could stop at 0.05 eV/Å, so either may be a shelf and no true minimum.", "top_above_the_reactants_eV": {"rev-vdW-DF2": 0.11, "r²SCAN+rVV10": 0.09, "optB88-vdW": 0.14, "RPBE": 0.16, "range": "0.07 eV, 56% of their mean size (0.05 eV without RPBE)"}, "reaction_energy_eV": {"rev-vdW-DF2": -0.37, "r²SCAN+rVV10": -0.48, "optB88-vdW": -0.31, "RPBE": -0.56, "range": "0.25 eV, 58% of their mean size (0.17 eV without RPBE)", "signs": "agree"}, "rates": {"about": "By transition-state theory, at kT/h over the highest in free energy of the top and the two sides, with no tunnelling, diffusion or count of equivalent paths. Where two fragments meet, a constant is per site, and is to be multiplied by both coverages. The adsorbate's atoms vibrate harmonically on a rigid slab, with imaginary modes and those under 50 cm⁻¹ raised to that, which understates the entropy of what is loosely bound.", "°C": [200, 300, 400], "forward": {"rev-vdW-DF2_zero_point_change_to_the_top_eV": -0.02, "rev-vdW-DF2_prefactor_over_the_top_at_300_°C_per_s": "9.5e+11", "log10_rate_constant_per_s": {"rev-vdW-DF2": [11.1, 11.2, 11.3], "r²SCAN+rVV10": [11.2, 11.4, 11.4], "optB88-vdW": [10.7, 10.9, 11.1], "RPBE": [10.5, 10.7, 10.9], "range": [0.7, 0.7, 0.5], "range_without_RPBE": [0.5, 0.5, 0.3]}}, "backward": {"rev-vdW-DF2_zero_point_change_to_the_top_eV": -0.15, "rev-vdW-DF2_prefactor_over_the_top_at_300_°C_per_s": "2.5e+12", "log10_rate_constant_per_s": {"rev-vdW-DF2": [8.9, 9.5, 10.0], "r²SCAN+rVV10": [8.0, 8.8, 9.3], "optB88-vdW": [9.2, 9.8, 10.2], "RPBE": [6.3, 7.4, 8.2], "range": [2.9, 2.4, 2.0], "range_without_RPBE": [1.2, 1.0, 0.9]}}}, "in_rev-vdW-DF2": {"apart": {"HI*": "no bond to the slab", "O*": "O to 2 Al and 2 Ti", "I*": "I to 2 Al", "OH*": "O to 2 Al"}, "along_the_path": {"before": {"eV_against_the_top_on_the_structures_mesh": -0.1, "parting_I1–H2_Å": 1.66, "forming_H2–O3_Å": 2.59, "bonded": "O to 2 Al and 2 Ti"}, "top": {"eV_against_the_top_on_the_structures_mesh": 0.0, "parting_I1–H2_Å": 1.71, "forming_H2–O3_Å": 1.58, "bonded": "I to 1 Al; O to 2 Al and 2 Ti"}, "after": {"eV_against_the_top_on_the_structures_mesh": -0.83, "parting_I1–H2_Å": 2.41, "forming_H2–O3_Å": 1.0, "bonded": "I to 1 Al; O to 1 Al and 2 Ti"}}, "at_the_top": {"bonds_to_the_slab_Å": {"I1–Al(s)": [3.17], "O3–Al(s)": [1.98, 2.1], "O3–Ti(s)": [2.08, 2.08]}, "own_bonds_Å": {"I1–H2": 1.71}, "bader_charge_e": -1.61, "bader_charges_e": {"I1": -0.18, "H2": 0.13, "O3": -1.55}, "work_function_eV": {"clean": 4.29, "with_it": 4.3}, "d_band_centre_of_the_bonded_atoms_when_clean_eV": 1.13, "largest_move_of_a_slab_atom_Å": 0.14, "wavenumbers_cm-1": "116i 16 28 193 271 317 535 540 1433", "structure_Å": "I1 0.00 0.00 3.15; H2 -0.89 0.00 1.69; O3 -1.12 0.00 0.13; Al(s) 0.97 0.00 0.14; Ti(s) -1.06 1.45 -1.36; Ti(s) -1.07 -1.44 -1.36; Al(s) -3.11 0.01 0.10"}}, "notes_on_the_results": {"doubts": ["The minimum just after the top lies 0.33 eV below the products apart, so the way back from there is that much higher."]}, "run_times": ["a search for a fragment's poses with the learned potential PET-MAD (86 atoms): 133 s on 16 vCPUs (AMD EPYC).", "a search for a step's saddles with the learned potential PET-MAD (87 atoms): 2,332 s on 16 vCPUs (AMD EPYC).", "rev-vdW-DF2 search for a saddle and its ends in our DFT code, with the learned potential PET-MAD choosing the steps (87 atoms): 517 s on 16 vCPUs (Intel Xeon).", "rev-vdW-DF2 relaxation of a slab in our DFT code (84 atoms): 24 s on 16 vCPUs (AMD EPYC).", "rev-vdW-DF2 single point on a slab in our DFT code, with a search for lower electronic states, 3 runs (84 to 87 atoms): 22 to 260 s each on 16 vCPUs (AMD EPYC).", "r²SCAN+rVV10 single point on a slab in our DFT code, with a search for lower electronic states, 2 runs (84 to 87 atoms): 85 to 379 s each on 16 vCPUs (AMD EPYC, Intel Xeon).", "optB88-vdW single point on a slab in our DFT code, with a search for lower electronic states, 2 runs (84 to 87 atoms): 35 to 126 s each on 16 vCPUs (AMD EPYC, Intel Xeon).", "RPBE single point on a slab in our DFT code, with a search for lower electronic states, 2 runs (84 to 87 atoms): 26 to 31 s each on 16 vCPUs (AMD EPYC).", "searches for saddles and their ends with a learned potential, and not DFT (87 atoms): 15 s on one shared H100.", "rev-vdW-DF2 force constants of an adsorbate by finite differences in our DFT code (87 atoms): 341 s on 16 vCPUs (AMD EPYC)."]}